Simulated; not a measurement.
{"formula": "C15H12Cl2N2O3", "space_group": "Cc", "property": "electric field gradients and quadrupole couplings", "method": {"name": "r²SCAN+rVV10", "program": "dft", "known_error": "In our tests on 74 crystals, 83 quadrupole couplings of various elements lay typically 10% from the measured ones, and within 25% four times in five, though small ones can be far off."}, "notes": ["The gradients are for atoms at rest. Vzz is the tensor's principal value of largest size. A coupling is the size of eQVzz/h, for the isotope's tabulated quadrupole moment Q (Stone, IAEA, INDC(NDS)-0833, 2021). A site's number counts its element's sites in the structure's order.", "Our tests had no ²H, and no ¹⁴N in a molecule. Where water or a CH₃, NH₃ or NH₄ group turns, a measured coupling is an average, and can be far smaller.", "The remaining notes are on the crystal's structure and ground state.", "In a crystal of molecules, the gap in r²SCAN+rVV10 was typically 35 to 45% narrower than by G₀W₀ in our tests."], "caution": "Some of these results are doubtful; see the notes after them.", "structure": {"cell": {"a": 10.325, "b": 12.654, "c": 10.682, "beta": 95.04}, "sites": [["C", "4a", 0, 0.0188, 0], ["C", "4a", 0.0087, 0.1034, 0.0829], ["C", "4a", 0.0272, 0.276, 0.2469], ["C", "4a", 0.1482, 0.3612, 0.7936], ["C", "4a", 0.1585, 0.2713, 0.7212], ["C", "4a", 0.1912, 0.3575, 0.9208], ["C", "4a", 0.2117, 0.1773, 0.7721], ["C", "4a", 0.2451, 0.2667, 0.9749], ["C", "4a", 0.2553, 0.1758, 0.9016], ["C", "4a", 0.3049, 0.0795, 0.9609], ["C", "4a", 0.3581, 0.1812, 0.3642], ["C", "4a", 0.3989, 0.3697, 0.339], ["C", "4a", 0.4047, 0.2828, 0.4203], ["C", "4a", 0.444, 0.4682, 0.3779], ["C", "4a", 0.4593, 0.298, 0.545], ["H", "4a", 0.0217, 0.3538, 0.2897], ["H", "4a", 0.0388, 0.057, 0.5321], ["H", "4a", 0.0573, 0.0929, 0.1758], ["H", "4a", 0.1285, 0.2527, 0.2431], ["H", "4a", 0.1044, 0.4321, 0.7521], ["H", "4a", 0.2552, 0.0333, 0.7557], ["H", "4a", 0.2773, 0.2629, 0.074], ["H", "4a", 0.3322, 0.0799, 0.062], ["H", "4a", 0.3579, 0.3574, 0.2433], ["H", "4a", 0.3734, 0.104, 0.5369], ["H", "4a", 0.4347, 0.4659, 0.8133], ["H", "4a", 0.4763, 0.2814, 0.8014], ["O", "4a", 0.2189, 0.0925, 0.6986], ["O", "4a", 0.3262, 0.1719, 0.2507], ["O", "4a", 0.4637, 0.2135, 0.6232], ["N", "4a", 0.3111, 0.0037, 0.3917], ["N", "4a", 0.3514, 0.0961, 0.4426], ["Cl", "4a", 0.0985, 0.2722, 0.5649], ["Cl", "4a", 0.1703, 0.4686, 0.0124]], "relaxed_in": "r²SCAN+rVV10", "starting_structure": "a measured one from the Crystallography Open Database"}, "values": {"sites": {"C1": {"Vzz_1e21_V_per_m2": 3.59, "asymmetry": 0.1}, "C2": {"Vzz_1e21_V_per_m2": 1.92, "asymmetry": 0.38}, "C3": {"Vzz_1e21_V_per_m2": 4.82, "asymmetry": 0.11}, "C4": {"Vzz_1e21_V_per_m2": 2.14, "asymmetry": 0.16}, "C5": {"Vzz_1e21_V_per_m2": 3.28, "asymmetry": 0.75}, "C6": {"Vzz_1e21_V_per_m2": 3.1, "asymmetry": 0.97}, "C7": {"Vzz_1e21_V_per_m2": -2.68, "asymmetry": 0.07}, "C8": {"Vzz_1e21_V_per_m2": 2.58, "asymmetry": 0.26}, "C9": {"Vzz_1e21_V_per_m2": 1.53, "asymmetry": 0.53}, "C10": {"Vzz_1e21_V_per_m2": 2.61, "asymmetry": 0.51}, "C11": {"Vzz_1e21_V_per_m2": 3.02, "asymmetry": 0.72}, "C12": {"Vzz_1e21_V_per_m2": 3.39, "asymmetry": 0.22}, "C13": {"Vzz_1e21_V_per_m2": -1.29, "asymmetry": 0.71}, "C14": {"Vzz_1e21_V_per_m2": 2.43, "asymmetry": 0.16}, "C15": {"Vzz_1e21_V_per_m2": -3.5, "asymmetry": 0.16}, "H1": {"Vzz_1e21_V_per_m2": 2.76, "asymmetry": 0.1, "isotope": "2H", "quadrupole_coupling_size_MHz": 0.191, "highest_NQR_line_MHz": 0.148}, "H2": {"Vzz_1e21_V_per_m2": 2.82, "asymmetry": 0.05, "isotope": "2H", "quadrupole_coupling_size_MHz": 0.195, "highest_NQR_line_MHz": 0.148}, "H3": {"Vzz_1e21_V_per_m2": 2.92, "asymmetry": 0.08, "isotope": "2H", "quadrupole_coupling_size_MHz": 0.202, "highest_NQR_line_MHz": 0.155}, "H4": {"Vzz_1e21_V_per_m2": 2.6, "asymmetry": 0.09, "isotope": "2H", "quadrupole_coupling_size_MHz": 0.18, "highest_NQR_line_MHz": 0.139}, "H5": {"Vzz_1e21_V_per_m2": 2.89, "asymmetry": 0.08, "isotope": "2H", "quadrupole_coupling_size_MHz": 0.2, "highest_NQR_line_MHz": 0.154}, "H6": {"Vzz_1e21_V_per_m2": 2.14, "asymmetry": 0.25, "isotope": "2H", "quadrupole_coupling_size_MHz": 0.148, "highest_NQR_line_MHz": 0.12}, "H7": {"Vzz_1e21_V_per_m2": 2.74, "asymmetry": 0.08, "isotope": "2H", "quadrupole_coupling_size_MHz": 0.189, "highest_NQR_line_MHz": 0.146}, "H8": {"Vzz_1e21_V_per_m2": 2.59, "asymmetry": 0.08, "isotope": "2H", "quadrupole_coupling_size_MHz": 0.179, "highest_NQR_line_MHz": 0.138}, "H9": {"Vzz_1e21_V_per_m2": 2.89, "asymmetry": 0.04, "isotope": "2H", "quadrupole_coupling_size_MHz": 0.2, "highest_NQR_line_MHz": 0.152}, "H10": {"Vzz_1e21_V_per_m2": 3.22, "asymmetry": 0.22, "isotope": "2H", "quadrupole_coupling_size_MHz": 0.222, "highest_NQR_line_MHz": 0.179}, "H11": {"Vzz_1e21_V_per_m2": 2.95, "asymmetry": 0.07, "isotope": "2H", "quadrupole_coupling_size_MHz": 0.204, "highest_NQR_line_MHz": 0.156}, "H12": {"Vzz_1e21_V_per_m2": 2.69, "asymmetry": 0.09, "isotope": "2H", "quadrupole_coupling_size_MHz": 0.186, "highest_NQR_line_MHz": 0.143}, "O1": {"Vzz_1e21_V_per_m2": 13.8, "asymmetry": 0.39, "isotope": "17O", "quadrupole_coupling_size_MHz": 8.53, "highest_NQR_line_MHz": 2.49}, "O2": {"Vzz_1e21_V_per_m2": -14.6, "asymmetry": 0.32, "isotope": "17O", "quadrupole_coupling_size_MHz": 9.04, "highest_NQR_line_MHz": 2.66}, "O3": {"Vzz_1e21_V_per_m2": 17.5, "asymmetry": 0.66, "isotope": "17O", "quadrupole_coupling_size_MHz": 10.8, "highest_NQR_line_MHz": 3.04}, "N1": {"Vzz_1e21_V_per_m2": -9.62, "asymmetry": 0.46, "isotope": "14N", "quadrupole_coupling_size_MHz": 4.76, "highest_NQR_line_MHz": 4.12}, "N2": {"Vzz_1e21_V_per_m2": -8.46, "asymmetry": 0.74, "isotope": "14N", "quadrupole_coupling_size_MHz": 4.18, "highest_NQR_line_MHz": 3.91}, "Cl1": {"Vzz_1e21_V_per_m2": 35.8, "asymmetry": 0.11, "Vzz_axis": "towards a neighbouring C", "isotope": "35Cl", "quadrupole_coupling_size_MHz": 70.7, "highest_NQR_line_MHz": 35.4}, "Cl2": {"Vzz_1e21_V_per_m2": 35.8, "asymmetry": 0.05, "Vzz_axis": "towards a neighbouring C", "isotope": "35Cl", "quadrupole_coupling_size_MHz": 70.8, "highest_NQR_line_MHz": 35.4}}}, "ground_state": {"method": "r²SCAN+rVV10", "program": "dft", "energy_above_hull_meV_per_atom": 321, "magnetic_order": "none"}, "notes_on_the_results": {"notes": ["By Löwdin's projections, Cl1's p orbital along the axis of Vzz holds 1.27 electrons, and the two across it 1.93 each on average; Cl2's p orbital along the axis of Vzz holds 1.27 electrons, and the two across it 1.94 each on average. These counts move charge from anions to cations, so they compare only between sites with like neighbours, and to about 0.03 electron. In our tests such counts followed large changes of a gradient, but not always those of about 10%.", "Where the asymmetry is near 1, Vzz's sign and axis say little.", "The remaining notes are on the crystal's structure and ground state.", "Its volume ends 7% smaller than in the measured structure from which it began. The calculation leaves out thermal and zero-point expansion."]}, "run_times": {"this_property": ["r²SCAN+rVV10 single point with electric field gradients (68 atoms, 63 k-points): 63 s on 16 vCPUs (Intel Xeon).", "r²SCAN+rVV10 single point (68 atoms, 63 k-points): 45 s on 16 vCPUs (AMD EPYC).", "Together these used 29 vCPU-minutes."]}}